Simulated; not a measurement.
{"material": "amorphous SiO₂/largely crystalline HfO₂ with an oxide layer of 75% Sr and 25% V", "family": "dipole layers between amorphous silica and largely crystalline hafnia", "design": {"dopant": "V", "codopant": "Sr", "share": 75}, "added_cations_1e14_per_cm2": {"Sr": 5.44, "V": 1.81}, "method": "Learned potentials made this structure. NEP89 quenched the two films, and PET-MAD relaxed them, and then, with every mass set to 25 u, melted the middle of the stack at 5000 K, held it at 3200 K for 4.5 ps, cooled it to 1400 K in 9 ps and then to 100 K, and relaxed it. r²SCAN at 500 eV (PAW, Γ point, dipole correction) then relaxed it for up to 12 steps, towards 0.12 eV/Å. Atoms tagged 0 stayed where the potentials put them, and those tagged 2 moved as one body. The undoped stacks' and crystalline oxides' values were calculated beforehand in the DFT code, with the same PAW files. A threshold shift is the vacuum step of a blank, which is the same stack with a layer of HfO₂, less this stack's.", "check_against_measurements": "This method missed its check: for six elements, differences between mean shifts were 0.32 V off, where 0.25 was allowed and predicting no change gives 0.44. That supports a large change's direction, and not its size. The other quantities are unchecked. Measured with Sr alone, in other stacks: the most negative of five caps of unknown dose (Kirsch et al., Applied Physics Letters, 2008), whose shifts were 0.25 to 0.6 V in size (Sivasubramani et al., VLSI Symposium 2007). No measured shift was compared for V.", "limits": "There is no silicon channel, gate metal or fixed charge, and the layer was put at the interface by hand. The potentials have no explicit long-range electrostatics. PET-MAD's energies favour large dipoles more than r²SCAN's do, so it probably exaggerates differences between layers. The slab's free faces can set its gap. The melt's height is fixed by an assumed volume for each oxide, which the added thickness mostly repeats.", "note": "This is one small glass. Its step scatters from glass to glass by 0.6 to 1.2 V, depending on the layer, so only the mean of many is a prediction. A state's shares are as the DFT code divides it among the atoms, and another division would give other shares.", "zero_of_the_shifts": "The blank only adds HfO₂ to HfO₂, which should shift nothing, yet its vacuum step lies 0.26 ± 0.05 V from that of the stack with no layer, for an unknown cause. So the zero of these shifts is unsure by about that much, and those from the blank were mostly more negative than the measured ones.", "threshold_shift_of_all_cells_V": {"mean": -0.966, "standard_error": 0.083, "cells": 128, "mean_from_the_stack_with_no_layer": -0.702}, "r2SCAN": {"vacuum_step_hafnia_less_silica_eV": -0.064, "slab_gap_eV": 2.01, "highest_filled_state_shares": {"O": 0.94, "Si": 0.0, "Hf": 0.06, "V": 0.0, "Sr": 0.0}, "lowest_empty_state_shares": {"O": 0.25, "Si": 0.01, "Hf": 0.02, "V": 0.72, "Sr": 0.01}, "threshold_shift_V": -0.912, "largest_force_left_eV_per_angstrom": 0.734, "dopants": {"Sr": {"effective_coordination_number": 5.15, "oxygen_bond_angstrom": 2.531, "share_of_its_oxygens_on_Si": 0.58, "share_of_its_oxygens_on_Hf": 0.5}, "V": {"effective_coordination_number": 3.82, "oxygen_bond_angstrom": 1.727, "share_of_its_oxygens_on_Si": 0.22, "share_of_its_oxygens_on_Hf": 0.56}}, "Si_O_Si_bridges": 42, "oxygens_on_one_Si": 12, "O_O_bonds": 0}, "structure_from_the_learned_potentials": {"cell_angstrom": [10.5, 10.5, 30.0], "elements": "O O O O O O Si O Si Si Si O O O O O Si Si Si O O O O O O Si Si Si O O O Si O O O O Si O O O O Si O O O O Si Si O O Si Si O O Si O O O O O Si Si Si Si O O O Si O O O Si O O Hf O O Hf O Hf O O O Hf O Hf O O O O Hf O Hf Hf Hf Hf O O O O O O Hf O O O Hf O Hf O O O O Hf O O Hf Hf O O O Hf O O Hf O Hf O O O Hf Hf O O O Hf Hf O O O O Hf O O V O O O Sr O Sr V Sr O O O O O Sr O Sr Sr O", "tags": "1011100110110100010100100110001000010111100100001000111100111110010101012111221222212211122121112112112221111211222212122112211221112212211122211111111111111111111", "positions_angstrom": [[7.897, 2.664, 10.034], [5.072, 6.774, 6.796], [5.527, 4.029, 10.244], [7.541, 4.292, 11.824], [2.071, 9.956, 12.557], [7.881, 7.636, 6.459], [1.552, 8.604, 6.801], [6.047, 9.047, 11.105], [4.418, 5.22, 10.035], [4.148, 9.952, 6.634], [8.861, 0.494, 13.796], [5.059, 6.73, 10.392], [2.979, 3.093, 6.703], [2.061, 3.662, 13.2], [3.766, 5.393, 8.526], [9.77, 1.144, 8.89], [4.413, 2.364, 6.934], [6.82, 0.054, 11.5], [8.202, 1.289, 9.294], [3.236, 4.933, 11.088], [1.189, 4.68, 8.285], [5.832, 3.13, 6.626], [3.762, 0.513, 10.606], [2.469, 7.542, 7.666], [9.342, 5.638, 5.737], [0.475, 6.761, 11.928], [5.011, 10.412, 16.177], [9.357, 4.074, 6.184], [6.7, 7.83, 8.65], [0.802, 9.751, 7.665], [0.952, 6.582, 10.338], [0.252, 5.694, 9.146], [4.373, 0.968, 6.086], [9.897, 6.681, 8.145], [2.63, 5.498, 6.202], [7.677, 6.78, 10.862], [3.447, 0.871, 9.088], [8.747, 2.021, 14.281], [0.697, 9.91, 10.308], [4.645, 3.122, 14.727], [9.682, 5.816, 12.351], [7.42, 2.819, 6.906], [1.883, 1.278, 8.904], [1.76, 6.289, 12.775], [0.444, 3.66, 6.096], [4.423, 2.023, 8.523], [1.805, 4.212, 6.828], [0.62, 0.262, 8.904], [7.53, 10.414, 12.909], [3.784, 10.035, 8.226], [9.432, 7.019, 6.605], [6.34, 7.835, 7.073], [5.033, 1.214, 17.235], [9.522, 4.961, 9.986], [6.445, 7.639, 10.25], [0.069, 8.279, 12.189], [8.34, 2.939, 5.498], [7.462, 1.465, 7.84], [2.12, 7.309, 16.048], [6.144, 1.658, 11.582], [4.8, 4.7, 14.808], [8.55, 5.429, 11.206], [2.785, 4.985, 12.686], [3.541, 6.37, 7.251], [8.438, 3.956, 7.582], [7.755, 0.038, 10.174], [2.795, 9.296, 5.928], [6.696, 3.138, 10.982], [5.598, 9.187, 6.508], [10.039, 0.379, 12.602], [0.24, 7.899, 6.062], [0.595, 9.833, 11.985], [7.707, 3.096, 22.484], [8.871, 6.357, 18.806], [2.509, 6.724, 20.326], [8.673, 0.406, 18.112], [7.706, 10.098, 22.484], [3.868, 1.343, 22.981], [1.311, 4.853, 16.796], [1.203, 6.592, 24.076], [7.75, 1.345, 24.441], [10.235, 6.594, 22.682], [10.234, 3.094, 22.684], [7.904, 3.173, 20.355], [2.497, 4.842, 24.452], [1.203, 3.092, 24.076], [8.708, 8.478, 20.581], [6.673, 1.794, 19.445], [8.908, 1.304, 20.751], [7.75, 4.844, 24.439], [6.457, 3.091, 24.071], [5.67, 10.081, 20.114], [9.12, 4.843, 22.968], [2.383, 3.07, 20.374], [7.486, 6.267, 20.343], [7.652, 10.273, 19.923], [0.057, 1.342, 24.497], [3.912, 5.223, 16.13], [9.015, 4.848, 16.28], [5.31, 1.341, 24.502], [3.62, 1.366, 20.938], [3.344, 10.186, 18.849], [1.203, 10.091, 24.077], [0.056, 4.843, 24.498], [2.456, 6.596, 22.495], [6.531, 4.556, 20.336], [10.157, 4.855, 18.18], [8.941, 3.173, 18.523], [4.753, 1.266, 19.25], [10.233, 10.092, 22.685], [9.937, 8.452, 17.249], [3.206, 4.9, 20.844], [4.981, 10.092, 22.689], [6.457, 6.591, 24.07], [2.498, 1.346, 24.453], [5.31, 8.341, 24.502], [4.974, 8.576, 18.887], [9.12, 1.343, 22.969], [0.555, 9.951, 18.994], [2.455, 3.097, 22.493], [7.708, 6.596, 22.483], [8.183, 9.266, 16.658], [3.407, 6.896, 18.413], [2.498, 8.344, 24.45], [3.869, 8.342, 22.979], [3.776, 0.314, 15.188], [10.169, 8.021, 19.179], [5.31, 4.842, 24.502], [7.749, 8.344, 24.438], [3.626, 2.9, 18.849], [2.08, 10.052, 20.405], [10.392, 1.49, 18.776], [0.056, 8.341, 24.498], [4.981, 3.092, 22.689], [3.646, 8.353, 20.762], [6.457, 10.091, 24.071], [9.121, 8.342, 22.968], [7.03, 9.022, 18.347], [6.596, 10.419, 15.748], [5.861, 7.123, 19.82], [4.982, 6.591, 22.687], [3.868, 4.842, 22.98], [2.455, 10.098, 22.494], [9.069, 4.797, 20.894], [7.429, 5.712, 16.234], [6.366, 5.156, 14.885], [9.203, 10.0, 15.005], [0.875, 1.564, 17.089], [3.569, 1.462, 13.065], [7.574, 7.396, 16.073], [7.332, 2.206, 16.724], [2.599, 6.105, 16.989], [10.289, 3.844, 14.423], [1.162, 1.379, 20.426], [0.822, 3.558, 19.215], [4.126, 5.427, 13.488], [0.957, 6.357, 18.928], [6.625, 5.213, 17.528], [1.625, 9.739, 16.611], [4.661, 9.01, 16.911], [3.011, 2.683, 16.58], [3.271, 8.726, 10.852], [1.11, 8.202, 20.672]]}, "structure_after_r2SCAN": {"cell_angstrom": [10.5, 10.5, 30.0], "elements": "O O O O O O Si O Si Si Si O O O O O Si Si Si O O O O O O Si Si Si O O O Si O O O O Si O O O O Si O O O O Si Si O O Si Si O O Si O O O O O Si Si Si Si O O O Si O O O Si O O Hf O O Hf O Hf O O O Hf O Hf O O O O Hf O Hf Hf Hf Hf O O O O O O Hf O O O Hf O Hf O O O O Hf O O Hf Hf O O O Hf O O Hf O Hf O O O Hf Hf O O O Hf Hf O O O O Hf O O V O O O Sr O Sr V Sr O O O O O Sr O Sr Sr O", "tags": "1011100110110100010100100110001000010111100100001000111100111110010101012111221222212211122121112112112221111211222212122112211221112212211122211111111111111111111", "positions_angstrom": [[7.921, 2.667, 10.034], [5.072, 6.774, 6.796], [5.518, 4.035, 10.228], [7.552, 4.334, 11.783], [1.816, 10.199, 12.816], [7.881, 7.636, 6.459], [1.552, 8.604, 6.801], [6.003, 9.02, 11.09], [4.405, 5.226, 10.019], [4.148, 9.952, 6.634], [8.809, 0.621, 13.44], [5.051, 6.691, 10.424], [2.979, 3.093, 6.703], [2.029, 3.868, 13.143], [3.766, 5.393, 8.526], [9.77, 1.144, 8.89], [4.413, 2.364, 6.934], [6.704, 0.061, 11.379], [8.202, 1.289, 9.294], [3.151, 4.852, 10.972], [1.189, 4.68, 8.285], [5.832, 3.13, 6.626], [3.767, 0.462, 10.609], [2.469, 7.542, 7.666], [9.342, 5.638, 5.737], [0.432, 6.914, 11.841], [5.216, 10.351, 15.339], [9.357, 4.074, 6.184], [6.7, 7.83, 8.65], [0.802, 9.751, 7.665], [0.895, 6.648, 10.286], [0.252, 5.694, 9.146], [4.373, 0.968, 6.086], [9.897, 6.681, 8.145], [2.63, 5.498, 6.202], [7.67, 6.811, 10.816], [3.447, 0.871, 9.088], [8.56, 2.129, 13.909], [0.736, 9.932, 10.285], [4.66, 3.267, 14.22], [9.692, 5.916, 12.291], [7.42, 2.819, 6.906], [1.883, 1.278, 8.904], [1.8, 6.512, 12.628], [0.444, 3.66, 6.096], [4.423, 2.023, 8.523], [1.805, 4.212, 6.828], [0.62, 0.262, 8.904], [7.522, 10.37, 12.716], [3.784, 10.035, 8.226], [9.432, 7.019, 6.605], [6.34, 7.835, 7.073], [4.818, 1.169, 16.276], [9.526, 4.946, 9.972], [6.388, 7.629, 10.235], [0.017, 8.414, 12.166], [8.34, 2.939, 5.498], [7.462, 1.465, 7.84], [2.169, 7.484, 15.416], [6.117, 1.698, 11.509], [4.784, 4.843, 14.44], [8.552, 5.474, 11.17], [2.735, 5.154, 12.532], [3.541, 6.37, 7.251], [8.438, 3.956, 7.582], [7.612, 0.017, 10.039], [2.795, 9.296, 5.928], [6.712, 3.17, 10.956], [5.598, 9.187, 6.508], [9.899, 0.595, 12.185], [0.24, 7.899, 6.062], [0.525, 9.969, 11.9], [7.741, 3.115, 21.69], [9.023, 6.472, 18.142], [2.603, 6.774, 19.602], [8.746, 0.338, 17.524], [7.74, 10.116, 21.691], [3.902, 1.362, 22.188], [1.197, 4.996, 16.077], [1.236, 6.61, 23.283], [7.784, 1.364, 23.648], [10.268, 6.612, 21.889], [10.268, 3.112, 21.891], [7.862, 3.181, 19.577], [2.531, 4.861, 23.659], [1.237, 3.11, 23.283], [8.83, 8.54, 19.877], [6.652, 1.885, 18.523], [8.926, 1.349, 19.977], [7.784, 4.863, 23.646], [6.491, 3.11, 23.277], [5.725, 10.148, 19.305], [9.154, 4.862, 22.175], [2.47, 3.078, 19.614], [7.473, 6.307, 19.541], [7.708, 10.24, 19.288], [0.09, 1.361, 23.703], [3.828, 5.283, 15.716], [8.946, 4.972, 15.774], [5.344, 1.36, 23.709], [3.68, 1.357, 20.102], [3.448, 10.128, 18.049], [1.237, 10.11, 23.283], [0.09, 4.862, 23.705], [2.49, 6.614, 21.702], [6.538, 4.605, 19.597], [10.149, 4.892, 17.594], [8.975, 3.166, 17.778], [4.761, 1.24, 18.366], [10.267, 10.111, 21.892], [9.983, 8.428, 16.503], [3.251, 4.921, 20.046], [5.015, 10.111, 21.896], [6.491, 6.61, 23.276], [2.531, 1.364, 23.66], [5.344, 8.36, 23.708], [5.042, 8.569, 18.151], [9.154, 1.361, 22.176], [0.675, 10.01, 18.155], [2.489, 3.116, 21.7], [7.742, 6.615, 21.69], [8.241, 9.317, 16.097], [3.51, 7.024, 17.722], [2.532, 8.363, 23.657], [3.903, 8.361, 22.186], [4.436, -0.06, 13.934], [10.276, 8.11, 18.45], [5.344, 4.861, 23.708], [7.783, 8.362, 23.645], [3.716, 2.94, 18.08], [2.178, 10.081, 19.604], [10.405, 1.528, 18.064], [0.09, 8.36, 23.705], [5.015, 3.111, 21.896], [3.677, 8.43, 20.013], [6.491, 10.11, 23.278], [9.155, 8.361, 22.175], [7.159, 8.881, 17.736], [6.827, 10.581, 15.228], [5.829, 7.233, 19.33], [5.015, 6.61, 21.894], [3.902, 4.86, 22.187], [2.489, 10.117, 21.701], [9.121, 4.769, 20.027], [7.473, 5.963, 15.705], [6.355, 5.213, 14.531], [9.433, 10.169, 14.567], [0.729, 1.749, 16.247], [3.541, 1.773, 12.574], [7.632, 7.569, 15.19], [7.194, 2.399, 15.989], [2.46, 6.285, 16.442], [10.268, 3.774, 14.141], [1.213, 1.404, 19.649], [0.931, 3.575, 18.434], [4.139, 5.698, 13.181], [1.145, 6.429, 18.074], [6.686, 5.807, 17.109], [1.159, 9.878, 15.526], [4.922, 8.961, 16.093], [2.829, 2.958, 15.979], [3.675, 8.75, 12.445], [1.179, 8.245, 19.906]]}, "run_times": ["melt and quench of 2 cells with the learned potential PET-MAD, 64 runs (163 atoms): 2,560 to 5,248 s each on 4 vCPUs (AMD EPYC, Intel Xeon).", "r²SCAN relaxation, 128 runs (163 atoms): 107 to 1,574 s each on 16 vCPUs (AMD EPYC, Intel Xeon).", "HSE06 single point, 4 runs (163 atoms): 439 to 1,027 s each on 16 vCPUs (AMD EPYC, Intel Xeon)."]}